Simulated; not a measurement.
{"formula": "TiIr2Cu", "space_group": "P4/mmm", "property": "optical response and colour of a metal", "method": {"name": "r²SCAN", "program": "dft", "known_error": "In our tests on 21 metals, its reflectance near 633 nm missed the measured one by 4 percentage points in the median, but by 19 to 28 in copper, TiN and AuAl₂, and in an earlier test by 38 in VN."}, "notes": ["The spectrum is that of independent particles, without local fields or spin–orbit coupling. The free electrons' damping isn't calculated, but taken as 0.1 eV. The transitions between bands are smeared by 0.1 eV, and their lifetimes, which would smooth peaks and dips, are left out.", "A reflectance is a flat surface's at normal incidence, and the colour is that of its mirror reflection in daylight. They and ε are means over polarisations. The film is free-standing and has that mean ε, and the sunlight is AM1.5G. The sphere is far smaller than the wavelength, and a value for a range is a mean over photon energy.", "r²SCAN puts the filled d bands of Cu too high, so any transitions from them begin too low, in a true metal by some tenths of an eV. These are the figures of the magnetic order that is given, and can change much with that order. The plasma energy and colour can be far off if the moments are false.", "The lowest plasmon is taken as the first energy at which ε₁ rises through zero with an ε₂ under 2, or under 5 if that zero is sharp. The strongest peak of energy loss can lie far higher. Over 8 eV ε₁ often grazes zero, so the plasmon can be many eV wide, and another zero could have counted. Its energy hasn't been tested against measurement."], "caution": "The crystal's structure or ground state is in some doubt; see the notes after the results.", "values": {"unscreened_plasma_energy_of_free_electrons_eV": 4.49, "least_unscreened_plasma_energy_over_polarisations_eV": 3.24, "polarisation_of_plasmon_and_onset": "across c", "lowest_plasmon_eV": 23.18, "interband_onset_eV": null, "reflectance_percent": {"450 nm": 66, "550 nm": 65, "633 nm": 61, "650 nm": 60}, "permittivity_at_633_nm": {"ε1": 18, "ε2": 43}, "interband_ε2": {"0.5 eV": 41, "0.75 eV": 32, "1 eV": 27, "1.25 eV": 36, "1.5 eV": 43, "2 eV": 44, "3 eV": 28, "5 eV": 8.4}, "colour_CIELAB": {"L*": 84, "a*": -2, "b*": -2, "C*": 3}, "sunlight_absorbed_by_an_opaque_piece_percent": 37, "daylight_through_a_10_nm_film_percent": 8, "width_of_hyperbolic_range_eV": 0.0, "absorption_of_a_small_sphere_in_water_um2_per_um3": {"400 to 700 nm": 6.7, "700 to 1350 nm": 3.1}, "mean_interband_ε2_from_800_to_2500_nm": 34}, "structure": {"cell": {"a": 3.913, "c": 3.578}, "sites": [["Ti", "1a", 0, 0, 0], ["Ir", "2e", 0, 0.5, 0.5], ["Cu", "1c", 0.5, 0.5, 0]], "relaxed_in": "r²SCAN", "starting_structure": "a calculated one from the Alexandria database"}, "ground_state": {"method": "r²SCAN", "program": "dft", "energy_above_hull_meV_per_atom": 76, "magnetic_order": "ferromagnetic", "kind_of_order_is_decided_in_this_method": false}, "notes_on_the_results": {"notes": ["The free electrons' plasma energy is 4.49 eV (5.0 across c and 3.2 along c). The plasmon is given for light polarised across c, where the crystal conducts best. That polarisation's ε₁ first rises through zero at 0.98 eV, but with an ε₂ of 29 that is too damped to count as a plasmon. The lowest zero that is sharp, or has little loss, is the plasmon at 23.18 eV.", "Up to 8 eV, the mean ε₂ of the transitions between bands has a local peak of 49 at 2.2 eV. For light polarised across c, the ε₂ of the transitions between bands is already over 1 at 0.3 eV, the lowest energy that is looked at, so no onset is given. A clear window, in which it stays under 1 just above the plasmon, is looked for only where the plasmon lies under 5 eV.", "At 633 nm, depending on the polarisation, it reflects 59% across c and 66% along c, a contrast of 7 points.", "The absorption of a small sphere of it in water has no strong, clear peak between 0.5 and 5 eV, but rises to 60 μm² per μm³ by 5 eV. The sphere's plasmon needs ε₁ near −3.5 and a small ε₂.", "From 0.46 eV to 0.98 eV, ε₁ is negative for one polarisation and positive for another, and that is the widest of several such stretches. But to count as hyperbolic it has to be larger in size than ε₂ in both, and no such range is 0.05 eV wide. Within that stretch it comes nearest at 0.63 eV, where ε is −30 + 48i across c and 20 + 30i along c.", "The remaining notes are on the crystal's structure and ground state.", "The magnetic order is undecided, since the lowest states are too close to rank with confidence. DFT often gives a metal weak moments that the real one lacks, so this one's may not be real."]}, "run_times": {"this_property": ["r²SCAN single point with independent-particle optics (4 atoms, 3,744 k-points, 1,872-point k-mesh for the optics, 66 bands, k·p interpolation between the k-points, spin-polarised): 1.9 min on 4 vCPUs (AMD EPYC)."]}}